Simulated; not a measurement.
{"fragment": "Al(CH3CH(CH2)CH3)(N(CH3)2)", "formula": "AlC6H15N", "abbreviations": {"CH3CH(CH2)CH3": "isobutyl, C4H9"}, "face": "Al₃Ti(110)", "about": "Part of a network of reactions for the thermal atomic layer deposition of Al3Ti on itself. The slab was cut from the crystal at rev-vdW-DF2's lattice (a = 3.833, c = 8.610 Å), and is 8.1 Å thick, with its lowest 57% of atoms held and Al outermost. In rev-vdW-DF2 it had the lowest surface energy of 23 endings of 9 low-index faces that aren't polar, each in its smallest cell, at chemical potentials midway between those of the film's equilibria with its two neighbouring solids. In rev-vdW-DF2's tests of this slab with Cl, CO and an adatom, a finer k-mesh than the energies' moved an energy of adsorption by up to 0.03 eV (1.9%), a wider cell (where the site was the same) by 0.007 eV (0.5%), and more held layers by 0.07 eV (4.5%), where the percentages are of those energies' mean size.", "method": "Plane-wave PAW DFT. rev-vdW-DF2 made the structures and vibrations, from starts that learned potentials proposed, and r²SCAN+rVV10, optB88-vdW and RPBE are single points on those structures. optB88-vdW is close kin to rev-vdW-DF2, so their agreement shows little, and RPBE has no dispersion, so it binds large fragments too weakly. A star marks what is adsorbed. Each fragment is alone in its cell on a clean face, where a film that grows is crowded and rough. Energies are electronic, with no zero-point energy unless they say so. The slab is Al66Ti18, with its lowest 48 atoms held, in a cell of 1.40 nm² by 27.5 Å, with a dipole correction. Its k-mesh is 2×2 shifted for structures and 3×3 shifted for energies, which are extrapolated from a Gaussian smearing of 0.2 eV. Each energy had a search for lower electronic states. rev-vdW-DF2's also tested for a magnet, and the other methods have spin only where it found one. Free molecules and solids were relaxed in rev-vdW-DF2 too, in cells and meshes of their own, and each method has one cutoff for them and the slab. Atoms count as bonded within 1.22 times the sum of their covalent radii plus 0.1 Å, and hollows of different stacking aren't told apart. Wavenumbers are with the slab held still, so by the reduced mass the stretch of a bond to one of its atoms is too low, by up to about half where that atom is much the lighter.", "search": "The learned potential PET-MAD relaxed 112 starts, which were made by docking it at random sites. It then tried 96 changes to the lowest. Another learned potential relaxed 144 more starts. DFT relaxed 5 of the proposed structures.", "known_errors": ["Against 9 binding energies of H, O and small molecules on Ru, Rh and Ir, derived from measurements, the mean absolute error was 0.33 eV (29% of the mean size) in rev-vdW-DF2, 0.49 (43%) in r²SCAN+rVV10, 0.33 (29%) in optB88-vdW and 0.29 (25%) in RPBE. In rev-vdW-DF2, all of them were too strong. RPBE's error is mostly that of NH₃ and two alkanes, which it binds too weakly or not at all. In rev-vdW-DF2, 7 differences between them of over 0.2 eV (0.61 on average) were 25% off, and 100% had the right sign. So rev-vdW-DF2 missed our pass mark (0.2 eV and 25%, with differences under 50% off and 85% right in sign). Trends between faces are barely tested. No measured case had a halogen, a precursor or a large ligand, or was on Mo or a compound.", "In all 26 whole reactions that were checked against tabulated enthalpies (of metal halides, carbonyls and RuO₄), all four methods put the way from the gaseous precursor to the film too far uphill, by a mean 1.6 to 1.9 eV a molecule (47% to 57% of the mean size). Their spread doesn't show this error, and how it's shared among the steps is unknown.", "A random 75 early fragments were searched again, about three times as hard and from another seed. In rev-vdW-DF2 that found a state over 0.1 eV lower (3% of a mean formation energy) in 6 of them, by at most 0.8 eV. The larger ones among them had had about 50 to 65 starts on PET-MAD, where later ones have 112."], "formation_energy_eV": {"reaction": "Al(solid) + 6 CH4(g) + NH3(g) → Al(CH3CH(CH2)CH3)(N(CH3)2)* + 6 H2(g)", "rev-vdW-DF2": 2.28, "r²SCAN+rVV10": 2.75, "optB88-vdW": 2.07, "RPBE": 4.44, "range": "2.37 eV, 82% of their mean size (0.68 eV without RPBE)", "signs": "agree"}, "in_rev-vdW-DF2": {"bonded": "Al to 4 Al and 1 Ti; N to 1 Al", "bonds_to_the_slab_Å": {"Al1–Ti(s)": [2.72], "Al1–Al(s)": [2.82, 2.82, 3.08, 3.08], "N19–Al(s)": [2.01]}, "own_bonds_Å": {"Al1–C2": 2.0, "C2–C5": 1.54, "C5–C7": 1.53, "C5–C11": 1.53, "Al1–N19": 2.0, "C15–N19": 1.48, "N19–C20": 1.48}, "bader_charge_e": -0.47, "bader_charges_e": {"Al1": 1.21, "C2": -0.67, "C5": 0.08, "C7": 0.03, "C11": 0.02, "C15": 0.29, "N19": -1.5, "C20": 0.29}, "work_function_eV": {"clean": 4.3, "with_it": 3.86}, "d_band_centre_of_the_bonded_atoms_when_clean_eV": 1.23, "largest_move_of_a_slab_atom_Å": 0.18, "poses_and_their_eV_above_it_on_the_structures_mesh": [["Al to 4 Al and 1 Ti; N to 1 Al", 0.0], ["Al to 4 Al and 1 Ti; N to 1 Al", 0.02]], "structure_Å": "Al1 0.00 0.00 1.44; C2 1.03 -0.69 3.01; H3 0.78 -0.11 3.92; H4 2.09 -0.47 2.79; C5 0.87 -2.19 3.32; H6 1.02 -2.77 2.37; C7 1.93 -2.69 4.30; H8 1.83 -3.77 4.49; H9 1.84 -2.17 5.26; H10 2.94 -2.51 3.91; C11 -0.54 -2.51 3.81; H12 -0.76 -1.97 4.74; H13 -1.30 -2.22 3.07; H14 -0.67 -3.59 4.00; C15 -0.73 2.42 2.93; H16 -0.48 2.00 3.92; H17 -1.44 3.25 3.07; H18 0.19 2.82 2.48; N19 -1.31 1.37 2.06; C20 -2.51 0.81 2.72; H21 -3.27 1.59 2.89; H22 -2.24 0.37 3.69; H23 -2.95 0.02 2.09; Ti(s) -0.08 -0.18 -1.27; Al(s) 1.31 1.99 -0.07; Al(s) -1.46 -2.30 -0.01; Al(s) -1.53 1.99 0.16; Al(s) 1.30 -2.35 -0.06"}, "run_times": ["a search for a fragment's poses with the learned potential PET-MAD (107 atoms): 885 s on 16 vCPUs (Intel Xeon).", "relaxations with a learned potential, and not DFT (107 atoms): 30 s on one shared H100.", "rev-vdW-DF2 relaxation of a slab, 6 runs (84 to 107 atoms): 22 to 752 s each on 16 vCPUs (AMD EPYC, Intel Xeon).", "rev-vdW-DF2 single point on a slab, with a search for lower electronic states, 3 runs (84 to 107 atoms): 15 to 244 s each on 16 vCPUs (AMD EPYC).", "r²SCAN+rVV10 single point on a slab, with a search for lower electronic states, 2 runs (84 to 107 atoms): 85 to 129 s each on 16 vCPUs (AMD EPYC).", "optB88-vdW single point on a slab, with a search for lower electronic states, 2 runs (84 to 107 atoms): 29 to 58 s each on 16 vCPUs (AMD EPYC, Intel Xeon).", "RPBE single point on a slab, with a search for lower electronic states, 2 runs (84 to 107 atoms): 21 to 34 s each on 16 vCPUs (AMD EPYC).", "rev-vdW-DF2 force constants of an adsorbate by finite differences in the DFT code, 4 runs (107 atoms): 533 to 1,291 s each on 16 vCPUs (AMD EPYC, Intel Xeon)."]}